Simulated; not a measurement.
{"formula": "TiV5Au2", "space_group": "P-4m2", "property": "optical response and colour of a metal", "method": {"name": "r²SCAN", "program": "dft", "known_error": "In our tests on 21 metals, its reflectance near 633 nm missed the measured one by 4 percentage points in the median, but by 19 to 28 in copper, TiN and AuAl₂, and in an earlier test by 38 in VN."}, "notes": ["The spectrum is that of independent particles, without local fields or spin–orbit coupling. The free electrons' damping isn't calculated, but taken as 0.1 eV. The transitions between bands are smeared by 0.1 eV, and their lifetimes, which would smooth peaks and dips, are left out.", "A reflectance is a flat surface's at normal incidence, and the colour is that of its mirror reflection in daylight. They and ε are means over polarisations. The film is free-standing and has that mean ε, and the sunlight is AM1.5G. The sphere is far smaller than the wavelength, and a value for a range is a mean over photon energy.", "The lowest plasmon is taken as the first energy at which ε₁ rises through zero with an ε₂ under 2, or under 5 if that zero is sharp. The strongest peak of energy loss can lie far higher. Over 8 eV ε₁ often grazes zero, so the plasmon can be many eV wide, and another zero could have counted. Its energy hasn't been tested against measurement.", "The remaining notes are on the crystal's structure and ground state.", "r²SCAN can give a metal moments that are too large, or that the real one lacks, and can choose the wrong order."], "caution": "Some of these results are doubtful; see the notes after them.", "values": {"unscreened_plasma_energy_of_free_electrons_eV": 2.38, "least_unscreened_plasma_energy_over_polarisations_eV": 1.94, "polarisation_of_plasmon_and_onset": "along c", "lowest_plasmon_eV": 13.84, "interband_onset_eV": null, "reflectance_percent": {"450 nm": 57, "550 nm": 61, "633 nm": 62, "650 nm": 62}, "permittivity_at_633_nm": {"ε1": -3.1, "ε2": 30}, "interband_ε2": {"0.5 eV": 95, "0.75 eV": 62, "1 eV": 47, "1.25 eV": 42, "1.5 eV": 38, "2 eV": 29, "3 eV": 16, "5 eV": 7.2}, "plasmonic_quality_−ε1/ε2_at_633_nm": 0.1, "colour_CIELAB": {"L*": 82, "a*": -1, "b*": 4, "C*": 4}, "sunlight_absorbed_by_an_opaque_piece_percent": 38, "daylight_through_a_10_nm_film_percent": 16, "width_of_hyperbolic_range_eV": 0.0, "absorption_of_a_small_sphere_in_water_um2_per_um3": {"400 to 700 nm": 13, "700 to 1350 nm": 3.4}, "mean_interband_ε2_from_800_to_2500_nm": 53}, "structure": {"cell": {"a": 4.909, "c": 4.938}, "sites": [["Ti", "1a", 0, 0, 0], ["V", "1d", 0, 0, 0.5], ["V", "4k", 0.2478, 0.5, 0.2573], ["Au", "2g", 0, 0.5, 0.7529]], "relaxed_in": "r²SCAN", "starting_structure": "a calculated one from the Open Quantum Materials Database"}, "ground_state": {"method": "r²SCAN", "program": "dft", "energy_above_hull_meV_per_atom": 15, "magnetic_order": "antiferromagnetic"}, "notes_on_the_results": {"notes": ["The free electrons' plasma energy is 2.38 eV (2.2 across c and 2.7 along c). The plasmon is given for light polarised along c, where the crystal conducts best. That polarisation's ε₁ first rises through zero at 0.14 eV, but with an ε₂ of 318 that is too damped to count as a plasmon. The lowest zero that is sharp, or has little loss, is the plasmon at 13.84 eV.", "For light polarised along c, the ε₂ of the transitions between bands is already over 1 at 0.3 eV, the lowest energy that is looked at, so no onset is given. A clear window, in which it stays under 1 just above the plasmon, is looked for only where the plasmon lies under 5 eV.", "At 633 nm, depending on the polarisation, it reflects 61% across c and 65% along c, a contrast of 4 points.", "The absorption of a small sphere of it in water has no strong, clear peak between 0.5 and 5 eV, but rises to 73 μm² per μm³ by 5 eV. The sphere's plasmon needs ε₁ near −3.5 and a small ε₂.", "From 0.36 eV to 1.14 eV, ε₁ is negative for one polarisation and positive for another, and that is the widest of several such stretches. But to count as hyperbolic it has to be larger in size than ε₂ in both, and no such range is 0.05 eV wide. Within that stretch it comes nearest at 0.92 eV, where ε is 8.4 + 48i across c and −8.1 + 62i along c.", "r²SCAN puts the filled d bands of Au too high, so any transitions from them begin too low, in a true metal by some tenths of an eV. These are the figures of the magnetic order that is given, and can change much with that order. The plasma energy and colour can be far off if the moments are false. Its magnetic order, with its orbitals, has less symmetry than the structure, and so adds to any difference between polarisations. Domains, or warmth, would average that part out.", "The remaining notes are on the crystal's structure and ground state.", "In its magnetic order, a distortion strains the crystal by up to 0.3%, which is averaged out in the structure that is given."]}, "run_times": {"this_property": ["r²SCAN single point with independent-particle optics (8 atoms, 700 k-points, 175-point k-mesh for the optics, 126 bands, k·p interpolation between the k-points, spin-polarised): 56 s on 16 vCPUs (AMD EPYC)."]}}